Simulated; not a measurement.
{"formula": "BaSrAgGe3", "space_group": "Fmmm", "property": "orbital make-up of the electronic states", "method": {"name": "r²SCAN, with Löwdin's projections of the states", "program": "our DFT code", "known_error": "In our tests on 61 crystals, our DFT code and VASP agreed within 0.05 eV on a centre and 1 point on a share nine times in ten, but another choice of orbitals often changes a share by 10 to 60% of itself, and typically moves a centre by 0.1 eV, or by 0.3 for an early metal's d and 0.7 for a metal's p."}, "notes": ["Our DFT code projects the states on free atoms' orbitals, made orthogonal by Löwdin's method, and our own script averages over energy, so counts and shares are approximate.", "A shell's centre is the mean energy of the middle 80% of its filled states, over all its element's atoms, and its marks are the means around their 10% and 90% points. Its count includes its share of the bonds, so a formally empty shell has one too.", "Energies are from the Fermi level, and states are counted down to −12 eV, or −17 for Ba 5p, Ge 4s and Ge 4p. A shell may have gaps between its marks, so its centre is a mean and needn't be a level. Weight in a distant band can pull a mark far out, and the centre too.", "Densities of states are of both spins, and are converged to about 5%, except beside narrow peaks and in dips. Those at the Fermi level are averaged over about 0.1 eV, so beside a steep edge they take in its tail.", "The rest of the states lies in shells that aren't named, such as most elements' outer s, or in no orbital, as between the atoms. Most metals' empty p shells aren't projected on, so their neighbours' counts and shares take in part of that weight.", "The empty d shells of Ba and Sr are projected on for the shares, and not for the counts.", "The d shells of Ba and Sr are wide enough to take in part of the neighbours' states, so their weight at the Fermi level can be too high.", "These states are calculated without spin–orbit coupling, which would split Ba 5p."], "structure": {"cell": {"a": 8.822, "b": 9.641, "c": 15.12}, "sites": [["Ba", "8h", 0, 0.2472, 0], ["Sr", "8f", 0.25, 0.25, 0.25], ["Ag", "8i", 0, 0, 0.332], ["Ge", "8i", 0, 0, 0.1644], ["Ge", "16n", 0.2462, 0, 0.0831]], "relaxed_in": "r²SCAN", "starting_structure": "a calculated one from the Open Quantum Materials Database"}, "values": {"filled_shells": {"Ba 5p": {"electrons_per_atom": 6.0, "centre_eV": -13.64, "lower_mark_eV": -13.8, "upper_mark_eV": -12.7}, "Ag 4d": {"electrons_per_atom": 9.8, "centre_eV": -5.37, "lower_mark_eV": -6.0, "upper_mark_eV": -4.6}, "Ge 4s": {"electrons_per_atom": 1.5, "centre_eV": -8.66, "lower_mark_eV": -10.7, "upper_mark_eV": -4.2}, "Ge 4p": {"electrons_per_atom": 3.4, "centre_eV": -2.6, "lower_mark_eV": -7.2, "upper_mark_eV": -0.7}}, "states_at_the_fermi_level_per_eV_per_atom": 0.14, "mean_states_per_eV_per_atom_in_ranges_from_the_fermi_level": {"−1.5 to 0 eV": 0.36, "−0.3 to 0 eV": 0.16, "0 to 0.3 eV": 0.17, "0 to 1.5 eV": 0.38}, "shares_at_the_fermi_level_percent": {"Ge 4p": 48, "Sr 4d": 22, "Ba 5d": 17, "Ag 4d": 1, "Ge 4s": 1, "the rest": 10}, "states_at_the_fermi_level_per_eV_per_atom_of_its_element": {"Ba 5d": 0.14, "Sr 4d": 0.19, "Ag 4d": 0.012, "Ge 4s": 0.003, "Ge 4p": 0.13}}, "ground_state": {"method": "r²SCAN", "program": "our DFT code", "energy_above_hull_meV_per_atom": 5, "magnetic_order": "none"}, "notes_on_the_results": {"notes": ["Within 1.5 eV of the Fermi level the density of states, per eV and atom and averaged over about 0.1 eV, is highest (0.71) at the lower end of that range. Within 1.5 eV of the Fermi level it is lowest (0.13) at −0.05 eV."]}, "run_times": {"this_property": ["Our DFT code, r²SCAN single point with density of states, 2 runs (12 atoms, 6×6×6 k-mesh, 11×11×11 k-mesh for the density of states): 45 to 47 s each on 16 vCPUs (AMD EPYC).", "Of these, the runs added for the analysis of the shells (methods run: r²SCAN) used 13 vCPU-minutes.", "Of these, the runs added for the analysis of the Fermi level (methods run: r²SCAN) used 12 vCPU-minutes.", "A calculation may also rest on runs that weren't added for it."]}}